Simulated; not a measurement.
{"step": "Hf–O + H₂ → Hf–H + H–O", "site": "one of the stack's own Hf–O bonds", "place": "3.0 Å into the amorphous HfO₂ from interface 1, the upper cation-terminated (001) face of InP under HfO₂", "stack": "HfO₂ on In-terminated InP(001)", "model": "The clean cell has 221 atoms and is 11.8 × 11.8 Å in the plane. It repeats 16 Å of InP and 12 Å of amorphous HfO₂, with no vacuum. The cell is a periodic stack of 16 Å of InP(001), at its own r²SCAN lattice in the plane, and 12 Å of amorphous HfO₂, of about 9.7 g/cm³. The channel's two faces have 36 In–O and 2 In–H bonds. Two of the crystal's own bonds beside them have opened. The film has just enough oxygen to close every shell. The learned potentials NEP89 and PET-MAD melted the film and cooled it over about 160 ps, with restraints that kept the faces' chosen bonds, the layers and a small dipole, and kept it from crystallising. It was chosen from several such quenches for a clean gap and a weak field in the channel, in r²SCAN. r²SCAN made and undid 24 defects in it, to let it settle, and relaxed its atoms and its period. A real interface has many local structures, and this is only one model.", "method": "Plane-wave PAW DFT in our DFT code, with waves that fade out about a cutoff of 510 eV and end at 561, the one k-point (¼, ¼, ¼) and 0.01 eV of Gaussian smearing. A model of springs sketched routes for this step, with its possible partners and the sides from which they meet. PET-MAD and another learned potential followed those, and proposed 2 routes. The meta-GGA r²SCAN took a single point at each one's top, and relaxed the ends of each, with all atoms free in a fixed lattice. It ran a climbing-image nudged elastic band of five inner images on 1 of them. The screened hybrid HSE06 then relaxed that route's ends and band again. The values in the double range-separated hybrid HISS are single points on HSE06's structures. The values in r²SCAN+rVV10 and the GGA RPBE are single points on r²SCAN's structures. The periodic images of each stage's fitted dipole are removed by this study's own model of layered dielectrics. Every functional's start, top and end were solved with a search for lower electronic states. This is one step at one site of one model, and another mechanism can be lower. The energies have no vibrations, tunnelling or temperature.", "known_errors": "Against 10 measured activation energies of H₂'s reaction with dangling bonds and of the H's loss, with zero-point terms, HSE06 was 0.35 eV off on average (16% of their size). That missed our marks, but beat predicting no change between like cases. The others' mean misses were: HISS 0.36 eV (17%), r²SCAN 0.39 eV (18%). At the Si and Ge of a channel, its barriers counted from H₂ in the gas were on average 0.33 eV too low (21%), and its energies to free an H atom 0.48 eV too high (18%). Some of the measured barriers count from H₂ dissolved in the oxide, which could move that first error by 0.1 eV (6%) either way. Those are all in Si, SiGe, SiC or SiO₂, and no other material's, passivant's or step's energy was checked. In 162 cases drawn at random, a wider search from another seed found a top over 0.1 eV lower in r²SCAN for 11, by up to 1.05 eV (65% of its barrier). In 124 cases, VASP's r²SCAN barrier on the same structures differed by 0.01 eV on average (0.9%).", "notes": ["In HSE06 and r²SCAN no part of the molecule ends on the bond's own Hf145.", "In HSE06 an atom over 5 Å away moves by over 0.4 Å between the ends, so the energies may include a change in the stack itself.", "The two paths differ in whether O121–Hf168, O141–Hf219, Hf143–O175, Hf163–O201, O167–Hf197, O125–Hf179, O135–Hf191 and In1–O141 change, so some of the functionals' spread may come from that."], "conventions": "The reaction energy is the end's less the start's. Each is this route's own local minimum, with the reactants or the products side by side, and their lowest form can lie well under it. Atoms keep their numbers in the clean stack, but for added ones and the site's own H, which follow those, and z runs across the layers. Each near atom is given in one periodic image, so a bond may cross the cell's edge. An IAO charge is an atom's charge in our DFT code's intrinsic atomic orbitals.", "bonds_in_HSE06": {"broken": ["O121–Hf168", "O141–Hf219", "Hf143–O175", "Hf145–O217", "Hf163–O201", "O167–Hf197", "H222–H223"], "formed": ["In1–O141", "In87–H222", "Hf207–H222", "O217–H223"]}, "barrier_eV": {"HSE06": 0.52, "HISS": 0.59, "r²SCAN": 0.51, "r²SCAN+rVV10": 0.52, "RPBE": 0.53}, "reverse_barrier_eV": {"HSE06": 0.63, "HISS": 0.75, "r²SCAN": 0.43, "r²SCAN+rVV10": 0.4, "RPBE": 0.43}, "reaction_energy_eV": {"HSE06": -0.11, "HISS": -0.16, "r²SCAN": 0.07, "r²SCAN+rVV10": 0.12, "RPBE": 0.1}, "eV over the neutral site alone and H₂ in the gas": {"start": {"HSE06": 0.46, "HISS": 0.43, "r²SCAN": 0.37, "r²SCAN+rVV10": 0.25, "RPBE": 0.73}, "top": {"HSE06": 0.98, "HISS": 1.02, "r²SCAN": 0.88, "r²SCAN+rVV10": 0.77, "RPBE": 1.26}, "end": {"HSE06": 0.36, "HISS": 0.26, "r²SCAN": 0.44, "r²SCAN+rVV10": 0.37, "RPBE": 0.84}}, "agreement_of_the_functionals": {"spread_of_the_barrier": "0.08 eV, or 15% of HSE06's barrier", "all_give_the_reaction_energy_one_sign": false}, "paths": {"HSE06": {"distance_along_it_angstrom": [0.0, 1.42, 2.52, 3.3, 4.14, 4.87, 5.68], "uncorrected_energy_eV": [0.0, 0.24, 0.53, 0.23, 0.05, -0.03, -0.08], "lengths_angstrom": {"In1–O141": [3.05, 3.04, 3.04, 3.03, 3.01, 2.83, 2.32], "In87–H222": [3.05, 2.36, 1.9, 1.75, 1.8, 1.84, 1.84], "O121–Hf168": [2.54, 2.55, 2.58, 2.64, 2.75, 2.86, 2.93], "O141–Hf219": [2.43, 2.43, 2.43, 2.44, 2.46, 2.66, 3.16], "Hf143–O175": [2.51, 2.51, 2.52, 2.54, 2.59, 2.78, 3.01], "Hf145–O217": [2.23, 2.18, 2.32, 2.55, 3.02, 3.15, 3.16], "Hf145–H222": [4.25, 3.74, 3.32, 3.18, 3.15, 3.17, 3.19], "Hf163–O201": [2.35, 2.37, 2.43, 2.57, 2.79, 2.9, 2.99], "O167–Hf197": [2.54, 2.54, 2.55, 2.58, 2.65, 2.84, 3.17], "Hf207–H222": [5.17, 4.19, 3.31, 2.83, 2.41, 2.2, 2.18], "O217–H223": [2.11, 1.77, 1.29, 0.98, 0.97, 0.97, 0.97], "H222–H223": [0.75, 0.75, 0.88, 1.38, 1.69, 2.08, 2.11]}}, "r²SCAN": {"distance_along_it_angstrom": [0.0, 0.89, 1.78, 2.54, 3.32, 4.31, 5.07], "uncorrected_energy_eV": [0.0, 0.13, 0.33, 0.51, 0.33, 0.15, 0.09], "lengths_angstrom": {"In87–H222": [3.06, 2.58, 2.19, 1.89, 1.76, 1.81, 1.83], "O125–Hf179": [2.78, 2.78, 2.78, 2.79, 2.85, 3.0, 3.09], "O135–Hf191": [2.78, 2.81, 2.84, 2.92, 3.09, 3.3, 3.52], "Hf145–O217": [2.24, 2.2, 2.19, 2.32, 2.56, 3.12, 3.17], "Hf145–H222": [4.23, 3.91, 3.6, 3.34, 3.17, 3.13, 3.15], "Hf207–H222": [5.17, 4.57, 3.91, 3.35, 2.86, 2.37, 2.23], "O217–H223": [2.09, 1.84, 1.7, 1.28, 1.0, 0.97, 0.97], "H222–H223": [0.74, 0.75, 0.75, 0.89, 1.33, 1.68, 2.19]}}}, "hydrogen's_vibrations_in_r²SCAN": {"moving_atoms_with_all_others_held": ["H222", "H223"], "harmonic_modes_per_cm": {"start": [346, 394, 437, 492, 662, 4331], "top": [268, 465, 913, 1117, 1126, 2405], "end": [487, 691, 775, 994, 1530, 3476], "H₂ in the gas": [4437]}, "note": "The top's unstable mode needs atoms that are held here, so it isn't among these, and the top's zero-point term keeps a mode too many.", "zero_point_energy_to_add_eV": {"barrier": {"H": -0.023, "D": -0.016}, "top_over_H₂_in_the_gas": {"H": 0.12, "D": 0.08}, "reverse_barrier": {"H": -0.103, "D": -0.073}, "reaction_energy": {"H": 0.08, "D": 0.057}}}, "rates": {"about": "Estimates as (kT/h) exp(−barrier/kT), with any zero-point term above, and with no entropy or tunnelling. They are for atoms that already lie as at that end, so the supply of a reactant isn't in them. A barrier under 0.15 eV has none, nor has a path with no top between its ends, or an end that is held or that lies over a dip. The isotope ratio is from the harmonic partition functions of the modes above. An error of 0.1 eV is a factor of 18 at 125 °C, and of 6 at 400 °C.", "forward at 125 °C": {"log10_per_second": {"HSE06": 6.6, "HISS": 5.7, "r²SCAN": 6.8, "r²SCAN+rVV10": 6.6, "RPBE": 6.5}, "spread_in_decades": 1.1, "rate_over_that_with_D_for_every_moving_H": 1.6}, "forward at 400 °C": {"log10_per_second": {"HSE06": 9.4, "HISS": 8.9, "r²SCAN": 9.5, "r²SCAN+rVV10": 9.4, "RPBE": 9.4}, "spread_in_decades": 0.6, "rate_over_that_with_D_for_every_moving_H": 1.4}, "reverse at 125 °C": {"log10_per_second": {"HSE06": 6.2, "HISS": 4.7, "r²SCAN": 8.8, "r²SCAN+rVV10": 9.2, "RPBE": 8.8}, "spread_in_decades": 4.5, "rate_over_that_with_D_for_every_moving_H": 2.1}, "reverse at 400 °C": {"log10_per_second": {"HSE06": 9.2, "HISS": 8.3, "r²SCAN": 10.7, "r²SCAN+rVV10": 10.9, "RPBE": 10.7}, "spread_in_decades": 2.6, "rate_over_that_with_D_for_every_moving_H": 1.5}}, "electrons_in_HSE06": {"gap of InP, eV": 1.32, "start": {"iao_charges": {"H222": -0.05, "H223": 0.07, "Hf145": 1.59, "O217": -0.77}}, "top": {"iao_charges": {"H222": -0.21, "H223": 0.23, "Hf145": 1.6, "O217": -0.74}}, "end": {"iao_charges": {"H222": -0.25, "H223": 0.38, "Hf145": 1.59, "O217": -0.74}}}, "ends_in_HSE06": {"start": [{"atom": "H222", "bonds_angstrom": {"H223": 0.745}}, {"atom": "H223", "bonds_angstrom": {"H222": 0.745}}, {"atom": "Hf145", "bonds_angstrom": {"O221": 2.043, "O186": 2.061, "O135": 2.114, "O188": 2.145, "O124": 2.201, "O217": 2.228, "O201": 2.371}}, {"atom": "O217", "bonds_angstrom": {"Hf210": 1.987, "Hf195": 2.154, "Hf145": 2.228}, "bond_angles_degrees": [100.2, 106.3, 108.4]}], "end": [{"atom": "H222", "bonds_angstrom": {"In87": 1.843, "Hf207": 2.176}, "bond_angles_degrees": [112.5]}, {"atom": "H223", "bonds_angstrom": {"O217": 0.967}}, {"atom": "Hf145", "bonds_angstrom": {"O135": 2.016, "O188": 2.059, "O221": 2.067, "O186": 2.098, "O201": 2.1, "O124": 2.3}}, {"atom": "O217", "bonds_angstrom": {"H223": 0.967, "Hf210": 2.09, "Hf195": 2.263}, "bond_angles_degrees": [97.0, 115.6, 132.9]}]}, "near_atoms_in_HSE06_angstrom": {"start": {"H223": [-0.81, -0.94, -0.59], "H222": [-1.03, -1.06, -1.29], "O217": [0.61, -0.64, 0.95], "O186": [-2.0, -0.37, 1.56], "In87": [-0.81, 1.9, -2.01], "Hf210": [2.54, -0.17, 1.01], "Hf145": [-0.41, 0.32, 2.68], "O135": [-0.92, 2.08, 1.63], "O124": [1.45, 1.36, 2.14], "O97": [0.88, -2.81, -0.84], "In86": [1.93, -1.37, -1.94], "O92": [-2.51, 0.93, -1.21], "O89": [3.09, 0.05, -0.89], "Hf195": [0.72, -2.75, 1.4], "O99": [0.65, 2.93, -0.89], "Hf207": [0.78, 3.16, 1.09], "O211": [-1.32, -3.09, 0.86], "Hf191": [-3.3, 0.88, 0.65], "O221": [-0.1, -1.66, 3.09], "P77": [0.6, 0.27, -3.33], "O98": [2.71, -2.21, 1.16], "O94": [-3.87, -1.17, 0.02], "In82": [-3.59, -0.79, -2.03], "In85": [-0.61, -3.94, -1.73], "O201": [-2.25, 1.36, 3.76], "P74": [-2.26, -2.59, -3.2], "O188": [0.1, 0.76, 4.71], "O125": [-0.59, 4.56, 1.49], "Hf163": [-2.15, 3.43, 2.66], "Hf168": [-4.08, 0.06, 4.39], "O121": [-2.46, 0.29, 6.34], "Hf197": [-1.76, -1.23, 7.66], "O175": [4.81, -0.87, 6.47], "O167": [-4.22, -0.65, 7.92], "Hf219": [-5.64, -2.18, 7.14], "Hf143": [4.03, 0.44, 8.45], "O141": [5.34, -1.01, 9.1], "In1": [4.36, -0.4, 11.92]}, "top, those over 0.1 Å from the start": {"H223": [0.0, 0.0, 0.0], "H222": [-0.38, 0.55, -0.58], "In87": [-0.78, 1.8, -1.95], "O97": [0.8, -2.73, -0.87], "O92": [-2.65, 0.88, -1.29], "P77": [0.6, 0.27, -3.43]}, "end, those over 0.1 Å from the start": {"H223": [-0.21, -0.44, 0.35], "H222": [-0.63, 1.6, 0.05], "O217": [0.67, -0.86, 0.33], "O186": [-1.85, -0.29, 1.48], "In87": [-0.75, 1.84, -1.78], "Hf210": [2.57, -0.21, 0.9], "Hf145": [-0.54, 0.37, 2.98], "O135": [-0.76, 2.25, 2.29], "O124": [1.38, 1.14, 1.98], "O97": [0.93, -3.07, -0.94], "O92": [-2.64, 0.74, -1.33], "O89": [3.13, 0.01, -0.98], "Hf195": [0.78, -2.91, 1.29], "O99": [0.88, 3.13, -1.0], "Hf207": [0.65, 3.07, 1.0], "Hf191": [-3.32, 0.81, 0.55], "O221": [0.13, -1.59, 2.92], "O94": [-3.85, -1.28, 0.04], "In82": [-3.66, -0.95, -2.07], "In85": [-0.59, -4.05, -1.93], "O201": [-2.27, 0.96, 4.03], "O188": [0.1, 0.79, 4.89], "O125": [-0.79, 4.49, 1.21], "Hf163": [-2.17, 3.6, 2.64], "O121": [-2.47, 0.32, 6.72], "Hf197": [-1.6, -1.2, 7.74], "O175": [4.77, -1.0, 6.34], "O167": [-4.69, -0.53, 7.92], "Hf219": [-5.67, -2.22, 7.03], "Hf143": [3.92, 0.67, 8.69], "O141": [5.12, -0.74, 9.63], "In1": [4.36, -0.41, 11.79]}}, "run_times": ["r²SCAN relaxation in our DFT code (221 atoms): 172 s on 16 vCPUs (AMD EPYC).", "r²SCAN single point with a search for lower states in our DFT code, 4 runs (221 to 223 atoms): 173 to 661 s each on 32 vCPUs (AMD EPYC, Intel Xeon).", "sketches of the reaction's routes from a model of springs: 5 s on 2 vCPUs (Intel Xeon).", "searches for saddles and their ends with a learned potential, and not DFT (223 atoms): 17 s on one shared H100.", "r²SCAN single point in our DFT code, 2 runs (223 atoms): 65 to 93 s each on 16 vCPUs (AMD EPYC, Intel Xeon).", "r²SCAN relaxation of a reaction's end in our DFT code, 4 runs (223 atoms): 208 to 369 s each on 16 vCPUs (AMD EPYC, Intel Xeon).", "search of the reaction's routes with the learned potential PET-MAD (223 atoms): 345 s on 16 vCPUs (Intel Xeon).", "r²SCAN elastic band in our DFT code (223 atoms): 1,327 s on 32 vCPUs (AMD EPYC 9755).", "HSE06 relaxation in our DFT code (221 atoms): 416 s on 32 vCPUs (AMD EPYC).", "HSE06 single point with a search for lower states in our DFT code (221 atoms): 71 s on one H200.", "HSE06 relaxation of a reaction's end in our DFT code, 2 runs (223 atoms): 517 to 563 s each on 32 vCPUs (AMD EPYC).", "HSE06 elastic band in our DFT code (223 atoms): 195 s on one H100.", "HSE06 single point with a search for lower states in our DFT code, 3 runs (223 atoms): 71 s each on one H100.", "HISS single point with a search for lower states in our DFT code, 3 runs (223 atoms): 87 to 89 s each on one H100.", "HISS single point with a search for lower states in our DFT code (221 atoms): 102 s on one H200.", "RPBE single point with a search for lower states in our DFT code, 4 runs (221 to 223 atoms): 85 to 373 s each on 32 vCPUs (AMD EPYC, Intel Xeon).", "r²SCAN+rVV10 single point with a search for lower states in our DFT code, 4 runs (221 to 223 atoms): 134 to 589 s each on 32 vCPUs (AMD EPYC 9755, Intel Xeon).", "r²SCAN displacements of hydrogen in our DFT code, 3 runs (223 atoms): 489 to 997 s each on 16 vCPUs (AMD EPYC, AMD EPYC 9755, Intel Xeon)."]}